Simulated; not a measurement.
{"step": "CH2* → CH* + H*", "face": "CoSi₂(110)", "about": "Part of a network of reactions for the thermal atomic layer deposition of CoSi2 on itself. The slab was cut from the crystal at rev-vdW-DF2's lattice (a = 5.349 Å), and is 7.6 Å thick, with its lowest 60% of atoms held and Co and Si outermost. In rev-vdW-DF2 its surface energy is 16% above that of the lowest face that was tried, (111), at chemical potentials midway between those of the film's equilibria with its two neighbouring solids. In rev-vdW-DF2's tests of this slab with Cl, CO and an adatom, a finer k-mesh than the energies' moved an energy of adsorption by up to 0.03 eV (1.8%), a wider cell (where the site was the same) by 0.02 eV (1.3%), and more held layers by 0.03 eV (1.8%), where the percentages are of those energies' mean size.", "method": "Plane-wave PAW DFT in our DFT code. rev-vdW-DF2 made the structures and vibrations, from starts that learned potentials proposed, and r²SCAN+rVV10, optB88-vdW and RPBE are single points on those structures. optB88-vdW is close kin to rev-vdW-DF2, so their agreement shows little, and RPBE has no dispersion, so it binds large fragments too weakly. A star marks what is adsorbed. Each fragment is alone in its cell on a clean face, where a film that grows is crowded and rough. Energies are electronic, with no zero-point energy unless they say so. The slab is Co30Si60, with its lowest 54 atoms held, in a cell of 1.21 nm² by 22.5 Å, with a dipole correction. Its k-mesh is 2×2 shifted for structures and 3×3 shifted for energies, which are extrapolated from a Gaussian smearing of 0.2 eV. Each energy had a search for lower electronic states. rev-vdW-DF2's also tested for a magnet, and the other methods have spin only where it found one. Wavenumbers are with the slab held still, so by the reduced mass the stretch of a bond to one of its atoms is too low, by up to about half where that atom is much the lighter. Reactants and products are each at their lowest found, and apart, from runs that aren't among those timed here. Atoms count as bonded within 1.22 times the sum of their covalent radii plus 0.1 Å, and hollows of different stacking aren't told apart.", "search": "The learned potential PET-MAD began 18 scans and 40 guesses with the bonds half made, and refined the lowest, which it also tried at 24 other places. Another learned potential climbed from 32 copies of the lowest tops. DFT tried 4 of the lowest paths, and a lower one may exist. Moves between sites and conformers are taken to be faster than the step. One calculator jumped between all these structures, which is the likely cause of any warning on its trajectory's energy.", "known_errors": ["Against 15 barriers of small molecules on Ru, Rh, Ir and NiAl, derived from measurements (three are those of functionals that match molecular beams, one of them RPBE), the mean absolute error was 0.41 eV (46% of the mean size) in rev-vdW-DF2, 0.50 (55%) in r²SCAN+rVV10, 0.35 (39%) in optB88-vdW and 0.16 (18%) in RPBE. On average rev-vdW-DF2 put the 7 from the gas 0.56 eV (77%) too low, the 5 splittings on the surface 0.29 eV (31%) too low and the 3 recombinations 0.28 eV (22%) too high. In rev-vdW-DF2, 29 differences between them of over 0.2 eV (0.87 on average) were 58% off, and 86% had the right sign. So rev-vdW-DF2 missed our pass mark (0.2 eV and 25%, with differences under 50% off and 85% right in sign). RPBE met it. Trends between faces are barely tested. No measured case had a halogen, a precursor or a large ligand, or was on Mo or a silicide.", "A random 162 steps were searched again on PET-MAD alone, about three times as hard and from another seed. In rev-vdW-DF2 its top was over 0.1 eV lower (about 14% of a typical barrier) in 24, and that much higher in 11. Only 10 of the lower ones were converged saddles that lead to the products, and those were at most 0.5 eV lower.", "As a test of the program alone, VASP made r²SCAN+rVV10 single points on the same structures for 1099 steps of smaller fragments without spin. Its barriers differed from our DFT code's by a mean 0.004 eV (0.6% of their mean size), and by at most 0.03."], "outcome": "The top is a saddle that was converged on DFT's forces, with a negative curvature along its mode. DFT relaxations from its two sides gave the structures before and after it. Those could stop at 0.05 eV/Å, so either may be a shelf and no true minimum.", "top_above_the_reactants_eV": {"rev-vdW-DF2": 1.3, "r²SCAN+rVV10": 1.42, "optB88-vdW": 1.29, "RPBE": 1.3, "range": "0.13 eV, 10% of their mean size (0.13 eV without RPBE)"}, "reaction_energy_eV": {"rev-vdW-DF2": 0.41, "r²SCAN+rVV10": 0.22, "optB88-vdW": 0.49, "RPBE": 0.45, "range": "0.27 eV, 69% of their mean size (0.27 eV without RPBE)", "signs": "agree"}, "rates": {"about": "By transition-state theory, at kT/h over the highest in free energy of the top and the two sides, with no tunnelling, diffusion or count of equivalent paths. Where two fragments meet, a constant is per site, and is to be multiplied by both coverages. The adsorbate's atoms vibrate harmonically on a rigid slab, with imaginary modes and those under 50 cm⁻¹ raised to that, which understates the entropy of what is loosely bound.", "°C": [200, 300, 400], "forward": {"rev-vdW-DF2_zero_point_change_to_the_top_eV": -0.14, "rev-vdW-DF2_prefactor_over_the_top_at_300_°C_per_s": "8.4e+12", "log10_rate_constant_per_s": {"rev-vdW-DF2": [0.5, 2.7, 4.3], "r²SCAN+rVV10": [-0.8, 1.7, 3.4], "optB88-vdW": [0.6, 2.8, 4.4], "RPBE": [0.5, 2.7, 4.3], "range": [1.4, 1.1, 1.0], "range_without_RPBE": [1.4, 1.1, 1.0]}}, "backward": {"rev-vdW-DF2_zero_point_change_to_the_top_eV": -0.04, "rev-vdW-DF2_prefactor_over_the_top_at_300_°C_per_s": "1.5e+13", "log10_rate_constant_per_s": {"rev-vdW-DF2": [4.1, 5.7, 6.9], "r²SCAN+rVV10": [0.8, 3.0, 4.6], "optB88-vdW": [5.0, 6.5, 7.5], "RPBE": [4.4, 6.0, 7.1], "range": [4.2, 3.5, 2.9], "range_without_RPBE": [4.2, 3.5, 2.9]}}}, "in_rev-vdW-DF2": {"apart": {"CH2*": "C to 2 Si", "CH*": "C to 2 Co and 2 Si", "H*": "H to 1 Co and 1 Si"}, "along_the_path": {"before": {"eV_against_the_top_on_the_structures_mesh": -0.26, "parting_C1–H2_Å": 1.18, "bonded": "C to 1 Co and 2 Si; H to 1 Co"}, "top": {"eV_against_the_top_on_the_structures_mesh": 0.0, "parting_C1–H2_Å": 1.68, "bonded": "C to 1 Co and 2 Si; H to 1 Co"}, "after": {"eV_against_the_top_on_the_structures_mesh": -0.78, "parting_C1–H2_Å": 2.86, "bonded": "C to 2 Co and 2 Si; H to 1 Co and 1 Si"}}, "at_the_top": {"bonds_to_the_slab_Å": {"C1–Co(s)": [1.91], "C1–Si(s)": [1.94, 1.94], "H2–Co(s)": [1.51]}, "own_bonds_Å": {"C1–H3": 1.09}, "bader_charge_e": -1.38, "bader_charges_e": {"C1": -1.39, "H2": -0.07, "H3": 0.08}, "work_function_eV": {"clean": 5.09, "with_it": 4.86}, "d_band_centre_of_the_bonded_atoms_when_clean_eV": -1.17, "largest_move_of_a_slab_atom_Å": 0.42, "wavenumbers_cm-1": "640i 279 409 474 570 849 976 1888 3045", "structure_Å": "C1 0.00 0.00 1.12; H2 0.55 -1.53 1.52; H3 -0.07 0.21 2.19; Co(s) 0.52 -1.47 0.00; Si(s) 1.10 1.27 0.14; Si(s) -1.64 0.30 0.14"}}, "run_times": ["a search for a fragment's poses with the learned potential PET-MAD (93 atoms): 131 s on 16 vCPUs (AMD EPYC).", "a search for a step's saddles with the learned potential PET-MAD (93 atoms): 1,867 s on 16 vCPUs (AMD EPYC).", "rev-vdW-DF2 search for a saddle and its ends in our DFT code, with the learned potential PET-MAD choosing the steps, 2 runs (93 atoms): 708 to 1,371 s each on 16 vCPUs (Intel Xeon).", "rev-vdW-DF2 relaxation of a slab in our DFT code (90 atoms): 25 s on 16 vCPUs (AMD EPYC).", "rev-vdW-DF2 single point on a slab in our DFT code, with a search for lower electronic states, 3 runs (90 to 93 atoms): 28 to 418 s each on 16 vCPUs (AMD EPYC, Intel Xeon).", "r²SCAN+rVV10 single point on a slab in our DFT code, with a search for lower electronic states, 2 runs (90 to 93 atoms): 158 to 234 s each on 16 vCPUs (AMD EPYC, Intel Xeon).", "optB88-vdW single point on a slab in our DFT code, with a search for lower electronic states, 2 runs (90 to 93 atoms): 46 to 67 s each on 16 vCPUs (AMD EPYC, Intel Xeon).", "RPBE single point on a slab in our DFT code, with a search for lower electronic states, 2 runs (90 to 93 atoms): 50 to 57 s each on 16 vCPUs (Intel Xeon).", "searches for saddles and their ends with a learned potential, and not DFT (93 atoms): 18 s on one shared H100.", "rev-vdW-DF2 force constants of an adsorbate by finite differences in our DFT code (93 atoms): 446 s on 16 vCPUs (Intel Xeon)."]}